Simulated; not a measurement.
{"formula": "Ba5Sb2O10", "space_group": "Cmc2_1", "property": "Pockels effect", "method": {"name": "r²SCAN perturbation theory for χ⁽²⁾, the Raman tensors, the Born charges and the vibrations at Γ, in a clamped cell at 0 K and at low optical frequency", "program": "The DFT code, with our own scripts for combining those by Veithen, Gonze and Ghosez's formula", "known_error": "In our tests of χ⁽²⁾, from which the electrons' part follows, on 17 crystals with gaps over 1.5 eV in r²SCAN, a main entry was typically 15% from the one measured with infrared light and at worst 3 times it, in NaNO₂, and small entries were far rougher."}, "notes": ["The electrons' response keeps r²SCAN's own gap, which is about 3.4 eV on its k-mesh, though a mesh can miss the band edges. The electrons' part of r doesn't rest on the vibrations, and is given for its own best directions.", "The values leave out spin–orbit coupling.", "The remaining notes are on the crystal's structure and ground state.", "The gap in r²SCAN is typically 20 to 30% too narrow, by our tests."], "caution": "Some of these results are doubtful; see the notes after them.", "values": {"largest_r_pm_per_V": null, "largest_n3r_pm_per_V": null, "largest_n3r_over_the_permittivity_along_the_field_pm_per_V": null, "largest_electrons_part_pm_per_V": 0.42, "refractive_indices_for_light_polarised": {"along a": 1.904, "along b": 1.92, "along c": 1.989}}, "structure": {"cell": {"a": 6.085, "b": 10.578, "c": 18.121}, "sites": [["Ba", "4a", 0, 0.0019, 0], ["Ba", "4a", 0, 0.0066, 0.2619], ["Ba", "4a", 0, 0.3175, 0.1107], ["Ba", "4a", 0, 0.3294, 0.8813], ["Ba", "4a", 0, 0.3406, 0.6514], ["Sb", "4a", 0, 0.3304, 0.4596], ["Sb", "4a", 0, 0.3422, 0.3015], ["O", "4a", 0, 0.0682, 0.1305], ["O", "4a", 0, 0.1937, 0.3743], ["O", "4a", 0, 0.4806, 0.5205], ["O", "4a", 0, 0.4933, 0.7548], ["O", "8b", 0.2154, 0.4075, 0.3836], ["O", "8b", 0.2323, 0.2403, 0.5099], ["O", "8b", 0.2423, 0.2755, 0.2444]], "relaxed_in": "r²SCAN", "starting_structure": "a guess, made by putting other elements into another crystal's structure, and relaxing or resizing it with learned potentials"}, "ground_state": {"method": "r²SCAN", "program": "dft", "energy_above_hull_meV_per_atom": 0, "magnetic_order": "none"}, "notes_on_the_results": {"notes": ["No r is given. A vibration at Γ is imaginary, at 64i cm⁻¹, so in r²SCAN the crystal would distort, unless zero-point motion or heat holds it. The ions' response is given only at a minimum. That vibration's kinetic energy is 59% O and 39% Ba. Moving the atoms along the vibration at 64i cm⁻¹ would lower the space group to P2_1."]}, "run_times": {"this_property": ["r²SCAN DFPT Raman tensors and χ⁽²⁾ with their ground state (34 atoms, 9 k-points, 32-point k-mesh for the density and further k-points of its own for the field's response): 7.0 min on 16 vCPUs (Intel Xeon).", "r²SCAN DFPT Γ-point phonons, permittivity and Born charges with their ground state (34 atoms, 24 k-points, further k-points of its own for the field's response): 3.9 min on 16 vCPUs (Intel Xeon).", "Together these used 2.9 vCPU-hours."]}}